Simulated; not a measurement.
{"step": "Co(CH2CHCH2)* + H* → Co* + CH3CHCH2*", "face": "CoSi(100)", "about": "Part of a network of reactions for the thermal atomic layer deposition of CoSi on itself. The slab was cut from the crystal at rev-vdW-DF2's lattice (a = 4.419 Å), and is 7.5 Å thick, with its lowest 50% of atoms held and Co and Si outermost. In rev-vdW-DF2 it had the lowest surface energy, by only 1 to 3%, of 29 endings of 6 low-index faces that aren't polar, each in its smallest cell, at chemical potentials midway between those of the film's equilibria with its two neighbouring solids. In rev-vdW-DF2's tests of this slab with Cl, CO and an adatom, a finer k-mesh than the energies' moved an energy of adsorption by up to 0.008 eV (0.5%), a wider cell (where the site was the same) by 0.005 eV (0.3%), and more held layers by 0.01 eV (0.7%), where the percentages are of those energies' mean size. The clean slab has no moment in rev-vdW-DF2, but r²SCAN+rVV10 has a magnetic state that is 20 meV an atom lower, which isn't used.", "method": "Plane-wave PAW DFT in our DFT code. rev-vdW-DF2 made the structures and vibrations, from starts that learned potentials proposed, and r²SCAN+rVV10, optB88-vdW and RPBE are single points on those structures. optB88-vdW is close kin to rev-vdW-DF2, so their agreement shows little, and RPBE has no dispersion, so it binds large fragments too weakly. A star marks what is adsorbed. Each fragment is alone in its cell on a clean face, where a film that grows is crowded and rough. Energies are electronic, with no zero-point energy unless they say so. The slab is Co48Si48, with its lowest 48 atoms held, in a cell of 1.17 nm² by 25 Å, with a dipole correction. Its k-mesh is 2×2 shifted for structures and 3×3 for energies, which are extrapolated from a Gaussian smearing of 0.2 eV. Each energy had a search for lower electronic states. rev-vdW-DF2's also tested for a magnet, and the other methods have spin only where it found one. Wavenumbers are with the slab held still, so by the reduced mass the stretch of a bond to one of its atoms is too low, by up to about half where that atom is much the lighter. Reactants and products are each at their lowest found, and apart, from runs that aren't among those timed here. Atoms count as bonded within 1.22 times the sum of their covalent radii plus 0.1 Å, and hollows of different stacking aren't told apart.", "search": "The learned potential PET-MAD began 64 scans, and refined the lowest, which it also tried at 24 other places. Another learned potential climbed from 32 copies of the lowest tops. DFT tried 2 of the lowest paths, and a lower one may exist. Moves between sites and conformers are taken to be faster than the step. One calculator jumped between all these structures, which is the likely cause of any warning on its trajectory's energy.", "known_errors": ["Against 15 barriers of small molecules on Ru, Rh, Ir and NiAl, derived from measurements (three are those of functionals that match molecular beams, one of them RPBE), the mean absolute error was 0.41 eV (46% of the mean size) in rev-vdW-DF2, 0.50 (55%) in r²SCAN+rVV10, 0.35 (39%) in optB88-vdW and 0.16 (18%) in RPBE. On average rev-vdW-DF2 put the 7 from the gas 0.56 eV (77%) too low, the 5 splittings on the surface 0.29 eV (31%) too low and the 3 recombinations 0.28 eV (22%) too high. In rev-vdW-DF2, 29 differences between them of over 0.2 eV (0.87 on average) were 58% off, and 86% had the right sign. So rev-vdW-DF2 missed our pass mark (0.2 eV and 25%, with differences under 50% off and 85% right in sign). RPBE met it. Trends between faces are barely tested. No measured case had a halogen, a precursor or a large ligand, or was on Mo or a silicide.", "In all 26 whole reactions that were checked against tabulated enthalpies (of metal halides, carbonyls and RuO₄), all four methods put the way from the gaseous precursor to the film too far uphill, by a mean 1.6 to 1.9 eV a molecule (47% to 57% of the mean size). Their spread doesn't show this error, and how it's shared among the steps is unknown.", "A random 162 steps were searched again on PET-MAD alone, about three times as hard and from another seed. In rev-vdW-DF2 its top was over 0.1 eV lower (about 14% of a typical barrier) in 24, and that much higher in 11. Only 10 of the lower ones were converged saddles that lead to the products, and those were at most 0.5 eV lower.", "As a test of the program alone, VASP made r²SCAN+rVV10 single points on the same structures for 1099 steps of smaller fragments without spin. Its barriers differed from our DFT code's by a mean 0.004 eV (0.6% of their mean size), and by at most 0.03."], "outcome": "The top is a saddle that was converged on DFT's forces, with a negative curvature along its mode. DFT relaxations from its two sides gave the structures before and after it. Those could stop at 0.05 eV/Å, so either may be a shelf and no true minimum. It's the highest point of a path of several stages, not all of which DFT followed. The saddle's mode hardly changes the reacting Co–C or C–H distance, so it's mainly another motion, such as a turn, a slide or an approach to the slab.", "top_above_the_reactants_eV": {"rev-vdW-DF2": 0.92, "optB88-vdW": 0.88, "RPBE": 0.78}, "reaction_energy_eV": {"rev-vdW-DF2": 0.48, "r²SCAN+rVV10": 0.71, "optB88-vdW": 0.42, "RPBE": 0.28, "range": "0.43 eV, 91% of their mean size (0.29 eV without RPBE)", "signs": "agree"}, "rates": {"about": "By transition-state theory, at kT/h over the highest in free energy of the top and the two sides, with no tunnelling, diffusion or count of equivalent paths. Where two fragments meet, a constant is per site, and is to be multiplied by both coverages. The adsorbate's atoms vibrate harmonically on a rigid slab, with imaginary modes and those under 50 cm⁻¹ raised to that, which understates the entropy of what is loosely bound.", "°C": [200, 300, 400], "forward": {"rev-vdW-DF2_zero_point_change_to_the_top_eV": 0.1, "rev-vdW-DF2_prefactor_over_the_top_at_300_°C_per_s": "8.6e+12", "log10_rate_constant_per_s": {"rev-vdW-DF2": [2.0, 3.9, 5.3], "r²SCAN+rVV10": [-0.6, 1.8, 3.4], "optB88-vdW": [2.5, 4.3, 5.6], "RPBE": [3.5, 5.2, 6.3], "range": [4.1, 3.4, 2.9], "range_without_RPBE": [3.1, 2.5, 2.2]}}, "backward": {"rev-vdW-DF2_zero_point_change_to_the_top_eV": -0.04, "rev-vdW-DF2_prefactor_over_the_top_at_300_°C_per_s": "1.5e+12", "log10_rate_constant_per_s": {"rev-vdW-DF2": [8.0, 8.8, 9.3], "r²SCAN+rVV10": [7.8, 8.6, 9.1], "optB88-vdW": [7.8, 8.6, 9.1], "RPBE": [7.4, 8.2, 8.8], "range": [0.6, 0.6, 0.5], "range_without_RPBE": [0.2, 0.2, 0.2]}}}, "in_rev-vdW-DF2": {"apart": {"Co(CH2CHCH2)*": "Co to 3 Co and 2 Si; C to 1 Co", "H*": "H to 1 Co and 1 Si", "Co*": "Co to 3 Co and 2 Si", "CH3CHCH2*": "C to 1 Co (×2)"}, "along_the_path": {"before": {"eV_against_the_top_on_the_structures_mesh": -0.55, "parting_Co1–C7_Å": 2.1, "forming_C7–H10_Å": 1.22, "bonded": "Co to 2 Co and 2 Si; C to 1 Co"}, "top": {"eV_against_the_top_on_the_structures_mesh": 0.0, "parting_Co1–C7_Å": 2.18, "forming_C7–H10_Å": 1.15, "bonded": "Co to 2 Co and 3 Si; C to 1 Co (×2)"}, "after": {"eV_against_the_top_on_the_structures_mesh": -0.38, "parting_Co1–C7_Å": 2.84, "forming_C7–H10_Å": 1.12, "bonded": "Co to 3 Co and 2 Si; C to 1 Co (×2)"}}, "at_the_top": {"bonds_to_the_slab_Å": {"Co1–Co(s)": [2.23, 2.74], "Co1–Si(s)": [2.3, 2.66, 2.81], "C2–Co(s)": [2.1], "C5–Co(s)": [2.1]}, "own_bonds_Å": {"C2–C5": 1.41, "Co1–C7": 2.18, "C5–C7": 1.5, "Co1–H10": 1.79, "C7–H10": 1.15}, "bader_charge_e": -0.03, "bader_charges_e": {"Co1": 0.15, "C2": -0.13, "C5": -0.11, "C7": -0.08}, "work_function_eV": {"clean": 4.79, "with_it": 4.09}, "d_band_centre_of_the_bonded_atoms_when_clean_eV": -1.2, "moment_of_the_cell_μB": 1.72, "largest_move_of_a_slab_atom_Å": 0.32, "wavenumbers_cm-1": "70i 79 98 114 149 203 243 291 354 415 438 751 851 878 924 930 986 1125 1203 1295 1362 1370 1468 1551 2426 2873 2937 2997 3032 3073"}}, "doubts": ["Some of these results are doubtful; see the notes after them."], "notes_on_the_results": {"doubts": ["Co* has a moment, but r²SCAN+rVV10 would make the whole slab a magnet. So that method ran without spin, and its energy includes rev-vdW-DF2's change with spin, of -0.08 eV.", "The top has a moment, but r²SCAN+rVV10 would make the whole slab a magnet. So that method ran without spin, and its energy includes rev-vdW-DF2's change with spin, of -0.15 eV."]}, "run_times": ["a search for a fragment's poses with the learned potential PET-MAD (105 atoms): 1,038 s on 16 vCPUs (AMD EPYC).", "a search for a step's saddles with the learned potential PET-MAD (106 atoms): 6,704 s on 16 vCPUs (AMD EPYC).", "rev-vdW-DF2 search for a saddle and its ends in our DFT code, with the learned potential PET-MAD choosing the steps (106 atoms): 2,746 s on 16 vCPUs (AMD EPYC).", "rev-vdW-DF2 relaxation of a slab in our DFT code (96 atoms): 26 s on 16 vCPUs (AMD EPYC).", "rev-vdW-DF2 single point on a slab in our DFT code, with a search for lower electronic states, 3 runs (96 to 106 atoms): 18 to 381 s each on 16 vCPUs (AMD EPYC).", "r²SCAN+rVV10 single point on a slab in our DFT code, with a search for lower electronic states, 2 runs (96 to 106 atoms): 173 to 207 s each on 16 vCPUs (AMD EPYC).", "optB88-vdW single point on a slab in our DFT code, with a search for lower electronic states (96 atoms): 42 s on 16 vCPUs (AMD EPYC).", "RPBE single point on a slab in our DFT code, with a search for lower electronic states (96 atoms): 36 s on 16 vCPUs (AMD EPYC).", "searches for saddles and their ends with a learned potential, and not DFT (106 atoms): 22 s on one shared H100.", "rev-vdW-DF2 single point on a slab in our DFT code, with a search for lower electronic states (106 atoms): 374 s on 32 vCPUs (AMD EPYC).", "optB88-vdW single point on a slab in our DFT code, with a search for lower electronic states (106 atoms): 1,088 s on 32 vCPUs (AMD EPYC).", "RPBE single point on a slab in our DFT code, with a search for lower electronic states (106 atoms): 864 s on 32 vCPUs (AMD EPYC).", "rev-vdW-DF2 force constants of an adsorbate by finite differences in our DFT code, 2 runs (106 atoms): 1,202 to 1,221 s each on 16 vCPUs (AMD EPYC)."]}